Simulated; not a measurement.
{"formula": "Sc6PSe2S3", "space_group": "C2/m", "property": "optical response and colour of a metal", "method": {"name": "r²SCAN", "program": "dft", "known_error": "In our tests on 21 metals, its reflectance near 633 nm missed the measured one by 4 percentage points in the median, but by 19 to 28 in copper, TiN and AuAl₂, and in an earlier test by 38 in VN."}, "notes": ["The spectrum is that of independent particles, without local fields or spin–orbit coupling. The free electrons' damping isn't calculated, but taken as 0.1 eV. The transitions between bands are smeared by 0.1 eV, and their lifetimes, which would smooth peaks and dips, are left out.", "A reflectance is a flat surface's at normal incidence, and the colour is that of its mirror reflection in daylight. They and ε are means over polarisations. The film is free-standing and has that mean ε, and the sunlight is AM1.5G. The sphere is far smaller than the wavelength, and a value for a range is a mean over photon energy. The dip is the lowest clear local minimum from 390 to 750 nm, and its place is only rough.", "The lowest plasmon is taken as the first energy at which ε₁ rises through zero with an ε₂ under 2, or under 5 if that zero is sharp. The strongest peak of energy loss can lie far higher. Over 8 eV ε₁ often grazes zero, so the plasmon can be many eV wide, and another zero could have counted. Its energy hasn't been tested against measurement."], "structure": {"cell": {"a": 6.524, "b": 11.3, "c": 6.49, "beta": 109.56}, "sites": [["Sc", "4i", 0.2237, 0, 0.7414], ["Sc", "8j", 0.2416, 0.156, 0.2599], ["P", "2a", 0, 0, 0], ["Se", "4g", 0, 0.334, 0], ["S", "2d", 0, 0.5, 0.5], ["S", "4h", 0, 0.1723, 0.5]], "relaxed_in": "r²SCAN", "starting_structure": "a calculated one from the Alexandria database"}, "values": {"unscreened_plasma_energy_of_free_electrons_eV": 3.42, "least_unscreened_plasma_energy_over_polarisations_eV": 2.82, "polarisation_of_plasmon_and_onset": "in the direction in which the crystal conducts best", "lowest_plasmon_eV": 11.27, "interband_onset_eV": null, "reflectance_percent": {"450 nm": 12, "550 nm": 27, "633 nm": 50, "650 nm": 53}, "permittivity_at_633_nm": {"ε1": -2.8, "ε2": 3.5}, "dip_in_reflectance": {"wavelength_nm": 480, "reflectance_percent": 10}, "interband_ε2": {"0.5 eV": 111, "0.75 eV": 38, "1 eV": 14, "1.25 eV": 8.1, "1.5 eV": 5.0, "2 eV": 3.2, "3 eV": 2.5, "5 eV": 7.1}, "plasmonic_quality_−ε1/ε2_at_633_nm": 0.79, "colour_CIELAB": {"L*": 61, "a*": 19, "b*": 34, "C*": 39}, "sunlight_absorbed_by_an_opaque_piece_percent": 44, "daylight_through_a_10_nm_film_percent": 75, "width_of_hyperbolic_range_eV": 0.0, "absorption_of_a_small_sphere_in_water_um2_per_um3": {"400 to 700 nm": 30, "700 to 1350 nm": 12}, "mean_interband_ε2_from_800_to_2500_nm": 28}, "ground_state": {"method": "r²SCAN", "program": "dft", "energy_above_hull_meV_per_atom": 27, "magnetic_order": "none"}, "notes_on_the_results": {"notes": ["The free electrons' plasma energy is 3.42 eV (4.0 at 51° from c, 3.3 along b and 2.8 at 31° from a). The plasmon is given for light polarised in the direction in which the crystal conducts best. That polarisation's ε₁ first rises through zero at 2.29 eV, but with an ε₂ of 2.3 that is too damped to count as a plasmon. With such a loss a zero counts only if its width is under a fifth of its energy, and this one's width is 0.65 eV. The lowest zero that is sharp, or has little loss, is the plasmon at 11.27 eV.", "Up to 8 eV, the mean ε₂ of the transitions between bands has a local peak of 7.8 at 5.4 eV. For light polarised in the direction in which the crystal conducts best, the ε₂ of the transitions between bands is already over 1 at 0.3 eV, the lowest energy that is looked at, so no onset is given. A clear window, in which it stays under 1 just above the plasmon, is looked for only where the plasmon lies under 5 eV.", "At 633 nm, depending on the polarisation, the reflectance runs from 48 to 53%, a contrast of 5 points.", "Between 0.5 and 5 eV, a small sphere of it in water absorbs with its most prominent peak at 1.98 eV, where its cross-section for each volume is 57 μm² per μm³ and ε is −2.8 + 3.2i for the polarisation that absorbs most. The sphere's plasmon needs ε₁ near −3.5 and a small ε₂.", "From 0.3 eV, the lowest energy that is looked at, to 0.47 eV, ε₁ is negative for one polarisation and positive for another, and that is the widest of several such stretches. But to count as hyperbolic it has to be larger in size than ε₂ in both, and no such range is 0.05 eV wide. Within that stretch it comes nearest at 0.36 eV, where ε is −81 + 166i at 41° from c and 28 + 134i at 21° from a."]}, "run_times": {"this_property": ["r²SCAN single point with independent-particle optics (12 atoms, 288 k-points, 144-point k-mesh for the optics, 157 bands, k·p interpolation between the k-points): 43 s on 16 vCPUs (AMD EPYC)."]}}